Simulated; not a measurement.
{"formula": "ScAg2In", "space_group": "Fm-3m", "property": "electron–phonon coupling and superconductivity", "method": {"name": "Harmonic phonons and their coupling to the electrons by linear response in r²SCAN, without spin–orbit coupling, and then the isotropic Eliashberg equations, with an assumed μ* of 0.13, the conventional value (arXiv:cond-mat/9604124), which we take at the phonons' root mean square energy", "program": "dft", "known_error": "In our tests on 39 superconductors it gave 0.3 to 5.5 times the measured transition temperature, and typically 1.3 times, on 20 its λ was typically 1.5 times the value inferred from experiment, and a few metals that hardly superconduct, or don't, got transitions of up to 12 K."}, "notes": ["The mesh of phonons stands for a supercell 12 Å wide. The electrons' smearing of 0.4 eV, with which the phonons were calculated, can hide a weak charge-density wave. For the sums over the Fermi surface, the phonons and their coupling were interpolated onto a much denser mesh.", "A transition temperature of zero means that none was found down to 0.1 K."], "caution": "Some of these results are doubtful; see the notes after them.", "values": {"electron_phonon_coupling_lambda": 0.34, "lambda_by_the_element_that_moves": {"Sc": 0.07, "Ag": 0.19, "In": 0.08}, "three_lowest_branches_share_of_lambda_percent": 51, "most_strongly_coupled_share_of_the_zone_that_gives_half_of_lambda_percent": 38, "superconducting_temperature_K": 0.0, "superconducting_temperature_at_other_mu_star_K": {"0.10": 0.12, "0.16": 0}, "superconducting_temperature_anisotropic_K": 0.0, "sommerfeld_coefficient_with_phonon_enhancement_mJ_per_K2_per_mol_of_formula_units": 5.1, "states_of_both_spins_at_fermi_level_per_eV_per_atom": 0.41, "plasma_energy_eV": 4.7, "root_mean_square_fermi_speed_1e6_m_per_s": 0.63, "coupling_weighted_logarithmic_mean_phonon_energy_meV": 9.3, "coupling_weighted_root_mean_square_phonon_energy_meV": 14, "lambda_times_mean_square_phonon_energy_meV2": 62, "phonon_energy_below_which_half_of_lambda_lies_meV": 8.6, "highest_phonon_energy_meV": 26}, "structure": {"cell": {"a": 6.74}, "sites": [["Sc", "4a", 0, 0, 0], ["Ag", "8c", 0.25, 0.25, 0.25], ["In", "4b", 0.5, 0.5, 0.5]], "relaxed_in": "r²SCAN", "starting_structure": "a measured one from the Crystallography Open Database"}, "ground_state": {"method": "r²SCAN", "program": "dft", "energy_above_hull_meV_per_atom": 0, "magnetic_order": "none"}, "notes_on_the_results": {"notes": ["The density of states is averaged over much less than 0.1 eV, and a mean over that range differs from it.", "With an eighth of the points on the mesh for the Fermi surface, λ comes out 1% lower. The density of states on the mesh for the Fermi surface is 3% above the converged one, so λ is probably about as much too high. The figure that is given for the states at the Fermi level is the converged one, and not the mesh's. The phonons' own mesh wasn't refined. At q = (0.5, 0.5, 0.5) in the reciprocal axes of the cell that is given, where a distortion would double the primitive cell, the phonons are merely interpolated, so an instability there could be missed."]}, "run_times": {"this_property": ["r²SCAN single point (4 atoms, 5×5×5 k-mesh): 5 s on 4 vCPUs (AMD EPYC).", "r²SCAN relaxation, 2 runs (4 atoms, 2 steps): 7 s (8×8×8 k-mesh) and 10 s (14×14×14 k-mesh) on 4 vCPUs (AMD EPYC).", "r²SCAN DFPT electron–phonon coupling with its ground state, Boltzmann resistivity and Eliashberg equations (4 atoms, 432 k-points, 16-point q-mesh, 16,000-point fine k- and q-mesh): 16 min on 16 vCPUs (AMD EPYC).", "Together these used 4.3 vCPU-hours."]}}